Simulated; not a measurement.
{"step": "Si2Cl6* → 2 SiCl3*", "covered_by": "CO*, 4 in the cell, or 3.6 a nm²", "face": "CoSi₂(111)", "about": "Part of a network of reactions for the thermal atomic layer deposition of CoSi2 on itself. In rev-vdW-DF2 it had the lowest surface energy of 18 endings of 9 low-index faces that aren't polar, each in its smallest cell, at chemical potentials midway between those of the film's equilibria with its two neighbouring solids. In rev-vdW-DF2's tests of this slab with Cl, CO and an adatom, a finer k-mesh than the energies' moved an energy of adsorption by up to 0.02 eV (1.6%), a wider cell (where the site was the same) by 0.01 eV (1.2%), and more held layers by 0.09 eV (7.5%), where the percentages are of those energies' mean size.", "method": "Plane-wave PAW DFT in our DFT code. rev-vdW-DF2 made the structures and vibrations, from starts that learned potentials proposed, and r²SCAN+rVV10, optB88-vdW and RPBE are single points on those structures. optB88-vdW is close kin to rev-vdW-DF2, so their agreement shows little. RPBE has no dispersion, so it binds large fragments too weakly, to the slab and to each other. A star marks what is adsorbed. Energies are electronic, with no zero-point energy unless they say so. PET-MAD ran with D3 dispersion. The slab is Co36Si72, with its lowest 54 atoms held, in a cell of 1.12 nm² by 30 Å, with a dipole correction. Its k-mesh is 2×2 shifted for structures and 3×3 shifted for energies, which are extrapolated from a Gaussian smearing of 0.2 eV. Each energy had a search for lower electronic states. rev-vdW-DF2's also tested for a magnet, and the other methods have spin only where it found one. In a bond or a structure the slab's atoms are marked (s) and the layer's (l), and z is from the slab's highest atom under the layer alone. Atoms count as bonded within 1.22 times the sum of their covalent radii plus 0.1 Å, and hollows of different stacking aren't told apart. Wavenumbers are with the slab held still, so by the reduced mass the stretch of a bond to one of its atoms is too low, by up to about half where that atom is much the lighter. The layer is held still too, so the stretch of a heavy atom's bond to one of its light atoms can be several times too low. The layer's copies are spectators, and whatever the equation names is added to them. Every structure has that same count, which stay whole on the slab but are arranged anew, and its energy is taken against the layer alone, as its own search arranged it, which needn't be the lowest way. What is added can squeeze the spectators into the rest of a small cell, which can cost more than on a wide face at this coverage. Only a metal atom that is added, bare or in a complex, may bond to spectators, and not if one of its ligands is their like. Any other bond to one counts as another species, and so as another step. Whether such a layer would form, or last at a process's temperature, isn't tested here. Each reactant and product is at its lowest found, in a cell of its own with the whole layer. But Si2Cl6* was sought by landing the free molecule, so a lower form may lie behind a barrier. A path may pass through such a form, and the values still count from the given one.", "the_layer_alone_in_rev-vdW-DF2": {"copies_by_their_bonds": {"C to 1 Co": 4}}, "search": "The learned potential PET-MAD began 36 scans and 80 guesses with the bonds half made, and refined the lowest. DFT tried 2 of its lowest paths, and a lower one may exist. Moves between sites, of the spectators too, are taken to be faster than the step.", "known_errors": ["Against 15 barriers of small molecules on Ru, Rh, Ir and NiAl, derived from measurements (three are those of functionals that match molecular beams, one of them RPBE), the mean absolute error was 0.41 eV (46% of the mean size) in rev-vdW-DF2, 0.50 (55%) in r²SCAN+rVV10, 0.35 (39%) in optB88-vdW and 0.16 (18%) in RPBE. On average rev-vdW-DF2 put the 7 from the gas 0.56 eV (77%) too low, the 5 splittings on the surface 0.29 eV (31%) too low and the 3 recombinations 0.28 eV (22%) too high. In rev-vdW-DF2, 29 differences between them of over 0.2 eV (0.87 on average) were 58% off, and 86% had the right sign. So rev-vdW-DF2 missed our pass mark (0.2 eV and 25%, with differences under 50% off and 85% right in sign). RPBE met it. Trends between faces are barely tested. No measured case had a halogen, a precursor or a large ligand, or was on Mo or a silicide.", "That check is of clean faces. Among spectators only two values were checked, water's binding among O on Ru and CO's barrier to burning among O on Rh (with 0.44 of a layer, against the measured 0.5), and the mean absolute error was 0.18 eV (20% of the mean size) in rev-vdW-DF2, 0.33 (37%) in r²SCAN+rVV10, 0.18 (21%) in optB88-vdW and 0.27 (30%) in RPBE. These are too few for a pass.", "A lower arrangement may exist. A fragment that is no step's reactant has seldom had such a start.", "Of 161 random states and tops on covered faces, a search twice as long from another seed found one lower by over 0.1 eV for 29 (18%), by 1.12 eV at most, and only a higher one for 25. It found one for 1 of the 2 that had none.", "In 14 random cases with no spin in the narrower cells, VASP's r²SCAN+rVV10 gave the saddles' heights over their two ends within 0.008 eV of this program's on average (1.0% of their mean size), and 0.04 eV at worst."], "outcome": "On the lowest proposed path DFT couldn't converge this step's saddle, so the barrier is only an estimate, which may be too high or too low. The top is no stationary point: DFT relaxed it with its reacting coordinates held where PET-MAD's path was highest, and with springs on any other bond within the adsorbate that was about to part. ", "in_rev-vdW-DF2": {"apart": {"Si2Cl6*": "it lies clear of the slab"}, "at_the_top": {"bonds_to_the_slab_Å": {"Cl3–Si(s)": [2.24], "Si5–Si(s)": [2.45], "Cl8–Si(s)": [2.65]}, "own_bonds_Å": {"Cl1–Si2": 2.2, "Si2–Cl3": 2.58, "Si2–Cl4": 2.1, "Si5–Cl6": 2.09, "Si5–Cl7": 2.08, "Si5–Cl8": 2.16}, "bader_charge_e": -0.94, "bader_charges_e": {"Cl1": -0.68, "Si2": 1.4, "Cl3": -0.67, "Cl4": -0.71, "Si5": 1.8, "Cl6": -0.71, "Cl7": -0.7, "Cl8": -0.68}, "work_function_eV": {"the_layer_alone": 5.38, "with_it": 5.72}, "wavenumbers_cm-1": "22i 34 40 57 70 73 81 91 95 104 115 118 118 166 178 190 192 244 249 371 397 482 487 514", "to_the_nearest_spectators_Å": ["Cl3–C(l) 3.12", "Cl6–O(l) 3.13", "Cl6–O(l) 3.16"], "structure_Å": "Cl1 0.00 0.00 2.60; Si2 -0.91 1.88 3.31; Cl3 -3.30 1.64 2.38; Cl4 -1.49 1.28 5.23; Si5 -0.45 5.21 2.49; Cl6 1.52 4.76 3.01; Cl7 -1.49 4.99 4.27; Cl8 -0.40 7.37 2.44; Si(s) -3.14 1.26 0.18; Si(s) -1.12 4.41 0.27; Si(s) 0.53 7.64 -0.04; C(l) -3.06 -1.33 1.44; O(l) 4.54 5.47 2.61; O(l) 2.85 1.92 2.60"}}, "notes": ["The clean face's top is no saddle.", "In RPBE the reactant lies above the free molecule at this structure, so barriers and rates from that state mean little there."], "run_times": ["a search for a fragment's layers with the learned potential PET-MAD (144 atoms): 5,457 s on 16 vCPUs (AMD EPYC).", "anneals by molecular dynamics, and relaxations with a learned potential, and not DFT (116 atoms): 148 s on one shared H100.", "relaxations with a learned potential, and not DFT (116 atoms): 1 s on one shared H100.", "rev-vdW-DF2 relaxation of a slab in our DFT code, 4 runs (116 atoms): 117 to 227 s each on 16 vCPUs (AMD EPYC, Intel Xeon).", "rev-vdW-DF2 single point on a slab in our DFT code, with a search for lower electronic states, 4 runs (116 to 124 atoms): 44 to 869 s each on 16 vCPUs (AMD EPYC, Intel Xeon).", "a search for a fragment's poses with the learned potential PET-MAD (116 atoms): 670 s on 16 vCPUs (AMD EPYC).", "a search for a step's saddles with the learned potential PET-MAD, 2 runs (116 to 124 atoms): 6,499 to 9,417 s each on 16 vCPUs (AMD EPYC, Intel Xeon).", "a search for a fragment's poses among spectators with the learned potential PET-MAD (124 atoms): 653 s on 16 vCPUs (Intel Xeon).", "rev-vdW-DF2 search for a saddle and its ends in our DFT code, with the learned potential PET-MAD choosing the steps (124 atoms): 4,690 s on 16 vCPUs (AMD EPYC).", "r²SCAN+rVV10 single point on a slab in our DFT code, with a search for lower electronic states, 2 runs (116 to 124 atoms): 339 to 807 s each on 16 vCPUs (Intel Xeon).", "optB88-vdW single point on a slab in our DFT code, with a search for lower electronic states, 2 runs (116 to 124 atoms): 107 to 160 s each on 16 vCPUs (AMD EPYC, Intel Xeon).", "RPBE single point on a slab in our DFT code, with a search for lower electronic states, 2 runs (116 to 124 atoms): 39 to 57 s each on 16 vCPUs (AMD EPYC).", "rev-vdW-DF2 force constants of an adsorbate by finite differences in our DFT code, 2 runs (124 atoms): 435 to 883 s each on 16 vCPUs (AMD EPYC, Intel Xeon)."]}